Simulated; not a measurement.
{"formula": "Sc3MgAl12", "space_group": "P4/mmm", "property": "optical response and colour of a metal", "method": {"name": "r²SCAN", "program": "dft", "known_error": "In our tests on 21 metals, its reflectance near 633 nm missed the measured one by 4 percentage points in the median, but by 19 to 28 in copper, TiN and AuAl₂, and in an earlier test by 38 in VN."}, "notes": ["The spectrum is that of independent particles, without local fields or spin–orbit coupling. The free electrons' damping isn't calculated, but taken as 0.1 eV. The transitions between bands are smeared by 0.1 eV, and their lifetimes, which would smooth peaks and dips, are left out.", "A reflectance is a flat surface's at normal incidence, and the colour is that of its mirror reflection in daylight. They and ε are means over polarisations. The film is free-standing and has that mean ε, and the sunlight is AM1.5G. The sphere is far smaller than the wavelength, and a value for a range is a mean over photon energy.", "The lowest plasmon is taken as the first energy at which ε₁ rises through zero with an ε₂ under 2, or under 5 if that zero is sharp. The strongest peak of energy loss can lie far higher. Over 8 eV ε₁ often grazes zero, so the plasmon can be many eV wide, and another zero could have counted. Its energy hasn't been tested against measurement."], "values": {"unscreened_plasma_energy_of_free_electrons_eV": 5.35, "least_unscreened_plasma_energy_over_polarisations_eV": 4.59, "polarisation_of_plasmon_and_onset": "across c", "lowest_plasmon_eV": 15.38, "interband_onset_eV": null, "reflectance_percent": {"450 nm": 67, "550 nm": 69, "633 nm": 65, "650 nm": 64}, "permittivity_at_633_nm": {"ε1": 1.8, "ε2": 44}, "interband_ε2": {"0.5 eV": 46, "0.75 eV": 34, "1 eV": 29, "1.25 eV": 31, "1.5 eV": 31, "2 eV": 44, "3 eV": 19, "5 eV": 7.6}, "colour_CIELAB": {"L*": 86, "a*": -3, "b*": 1, "C*": 3}, "sunlight_absorbed_by_an_opaque_piece_percent": 34, "daylight_through_a_10_nm_film_percent": 10, "width_of_hyperbolic_range_eV": 0.0, "absorption_of_a_small_sphere_in_water_um2_per_um3": {"400 to 700 nm": 8.7, "700 to 1350 nm": 4.0}, "mean_interband_ε2_from_800_to_2500_nm": 33}, "structure": {"cell": {"a": 4.086, "c": 16.395}, "sites": [["Sc", "1a", 0, 0, 0], ["Sc", "2g", 0, 0, 0.2491], ["Mg", "1b", 0, 0, 0.5], ["Al", "1c", 0.5, 0.5, 0], ["Al", "1d", 0.5, 0.5, 0.5], ["Al", "2h", 0.5, 0.5, 0.2496], ["Al", "4i", 0, 0.5, 0.1247], ["Al", "4i", 0, 0.5, 0.3754]], "relaxed_in": "r²SCAN", "starting_structure": "a calculated one from the Alexandria database"}, "ground_state": {"method": "r²SCAN", "program": "dft", "energy_above_hull_meV_per_atom": 17, "magnetic_order": "none"}, "notes_on_the_results": {"notes": ["The free electrons' plasma energy is 5.35 eV (5.7 across c and 4.6 along c). The plasmon is given for light polarised across c, where the crystal conducts best. That polarisation's ε₁ first rises through zero at 1.09 eV, but with an ε₂ of 31 that is too damped to count as a plasmon. The lowest zero that is sharp, or has little loss, is the plasmon at 15.38 eV.", "Up to 8 eV, the mean ε₂ of the transitions between bands has a local peak of 44 at 2.0 eV. For light polarised across c, the ε₂ of the transitions between bands is already over 1 at 0.3 eV, the lowest energy that is looked at, so no onset is given. A clear window, in which it stays under 1 just above the plasmon, is looked for only where the plasmon lies under 5 eV.", "At 633 nm, by axis, ε is 3.1 + 42i across c and −0.62 + 49i along c. Depending on the polarisation, it reflects 64% across c and 67% along c, a contrast of 3 points.", "The absorption of a small sphere of it in water has no strong, clear peak between 0.5 and 5 eV, but rises to 52 μm² per μm³ by 5 eV. The sphere's plasmon needs ε₁ near −3.5 and a small ε₂.", "From 1.10 eV to 1.20 eV, ε₁ is negative for one polarisation and positive for another, and that is the widest of several such stretches. But to count as hyperbolic it has to be larger in size than ε₂ in both, and no such range is 0.05 eV wide. Within that stretch it comes nearest at 1.15 eV, where ε is 3.3 + 31i across c and −3.1 + 29i along c."]}, "run_times": {"this_property": ["r²SCAN single point with independent-particle optics (16 atoms, 256 k-points, 128-point k-mesh for the optics, 140 bands, k·p interpolation between the k-points): 1.9 min on 4 vCPUs (AMD EPYC)."]}}